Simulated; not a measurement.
{"title": "Diffusion of Ru through ScAl, by Al vacancies", "series": ["Guests in ScAl, on the Al site", "Ru in intermetallic compounds, on a host atom's site"], "method": "Plane-wave PAW DFT in our DFT code, in a neutral periodic cell of the ideal crystal, of fixed size, at 0 K, with no zero-point energy or spin–orbit coupling. The learned potential PET-OMat-S 1.0 proposed starting structures, and gives none of the values. r²SCAN relaxed them with quicker settings: a 2×2×2 k-mesh, a smearing of 0.2 eV, coarser grids, larger cores for a host's late metals, and plane waves that fade out around 390 eV. r²SCAN's energies are single points at those structures, on a 5×5×5 mesh (interpolated from a coarser one) with that cutoff at 450 eV and a search for lower electronic and magnetic states, and are extrapolated from a smearing of 0.1 eV to none. PBEsol, RPBE and optB86b-vdW gave single points on the coarse mesh, with spin only where r²SCAN has moments and with those structures stretched to each one's own lattice, and take r²SCAN's correction for the mesh.", "search": "The potential found 11 forms and tried 60 paths between them. r²SCAN then made 11 relaxations, screened the saddles that could matter by single points, and made 4 climbing-image elastic bands, from bent starts. No saddle's vibrations were calculated. The search allows one vacancy, within 6.1 Å of the guest, and at most one host atom on a wrong site, so it leaves out clusters of vacancies. This is diffusion through the perfect lattice, while in a real film grain boundaries are often much faster.", "definitions": "The migration barrier is the highest saddle of the lowest path found on which the guest can travel without end, over the defect's lowest form. The pair has to travel as a whole, so the vacancy must also get round the guest, or leave it and come back. A binding energy is positive where the two attract. The activation energies are the highest saddle over the lone guest on its site, with and without the cost of making the vacancy, and hold at low temperature while few guests are paired. But where a vacancy costs less than the binding energy, most guests on these sites are paired in equilibrium, so the one with equilibrium vacancies counts from the pair, and equals the migration barrier. Clusters aren't allowed for. A guest that prefers another sort of site has to pay that difference too. A removed host atom goes to a reservoir at either of two limits. Each is where the host meets that pure element (hexagonal close-packed Sc; face-centred cubic Al) or, if that comes first, where the other element's vacancies cost nothing. Each method has its own limits, which are named as in r²SCAN. These are outer bounds, which ignore antisites, the host's other compounds and any that the guest would form. A relaxation volume is by how much the defect would swell a free crystal, and directions are on the conventional cell's three axes.", "known_errors": "Against measurements, the main method's activation energies with equilibrium vacancies, taken at a pure element's chemical potential or midway between the two and not at these records' narrower limits, were 51% off on average (2.25 eV, and at worst 101% too high, for Mo in MoSi₂) for 10 cases in TiC, ZrC, NbC, NiAl, MoSi₂, TiSi₂, CoSi₂ and TiN, and 9 were too high. That misses our mark for the values. The other functionals erred alike. The cell's size and the search's limits explain a part. The rest, which wasn't tested, is probably that real samples are off stoichiometry, and diffuse by clusters of defects or along boundaries. So diffusion in a real film may be many decades faster. The barrier wasn't checked apart from the other terms. In tests, a final mesh 1.6 times as dense moved 9 barriers by 0.01 eV on average (0.4% of their size, and 0.03 eV at most), and 21 vacancies' formation energies by 0.03 eV on average (1.4% of their size, and 0.13 eV at most). Cells of twice the size moved 14 barriers by 0.09 eV on average (3.0% of their size, and 0.39 eV at most), and 12 vacancies' formation energies by 0.07 eV on average (2.3% of their size, and 0.29 eV at most). VASP in our DFT code's place moved 7 barriers by 0.01 eV on average (0.3% of their size, and 0.02 eV at most), and 4 vacancies' formation energies by 0.01 eV on average (0.3% of their size, and 0.02 eV at most). The search can miss a lower path or form. Of 53 routes that a test searched again, twice as hard and with other potentials, 4 ended with a saddle or a resting form over 0.1 eV lower, and 2 with one that much higher, by up to 23% of the barrier. Binding energies are less sure in proportion. The denser mesh moved 7 of them by 0.03 eV on average (9% of their size, and 0.06 eV at most), and the larger cells moved 10 by 0.04 eV (10%, and 0.14 eV at most).", "doubts": ["Some of these results are doubtful; see the notes after them."], "host": {"name": "ScAl", "structure": "CsCl type", "space_group": "Pm-3m (221)", "r²SCAN lattice constants, Å": [3.371, 3.371, 3.371], "r²SCAN bulk modulus, GPa": 81, "supercell": "108 sites, at least 14.3 Å from their images", "formation energy, eV per atom": {"r²SCAN": -0.49, "PBEsol": -0.47, "RPBE": -0.43, "optB86b-vdW": -0.48}, "r²SCAN mean Bader charges, e": {"Sc": 1.28, "Al": -1.28}, "r²SCAN chemical potentials, in eV from the pure elements'": {"Sc-rich": {"Sc": 0.0, "Al": -0.98}, "Al-rich": {"Sc": -0.98, "Al": 0.0}}}, "values": {"migration barrier, eV": {"r²SCAN": 2.9, "PBEsol": 2.74, "RPBE": 2.54, "optB86b-vdW": 2.62}, "vacancy's formation energy, eV": {"against pure Al": {"r²SCAN": 1.44, "PBEsol": 1.51, "RPBE": 1.24, "optB86b-vdW": 1.44}, "Sc-rich": {"r²SCAN": 0.45, "PBEsol": 0.58, "RPBE": 0.38, "optB86b-vdW": 0.49}, "Al-rich": {"r²SCAN": 1.44, "PBEsol": 1.51, "RPBE": 1.24, "optB86b-vdW": 1.44}}, "activation energy with equilibrium vacancies, eV": {"Sc-rich": {"r²SCAN": 3.24, "PBEsol": 3.19, "RPBE": 2.8, "optB86b-vdW": 2.99}, "Al-rich": {"r²SCAN": 4.22, "PBEsol": 4.12, "RPBE": 3.66, "optB86b-vdW": 3.94}}, "binding energy of the lowest pair, eV": {"r²SCAN": 0.12, "PBEsol": 0.14, "RPBE": 0.12, "optB86b-vdW": 0.12}, "activation energy at a fixed concentration of vacancies, eV": {"r²SCAN": 2.79, "PBEsol": 2.61, "RPBE": 2.42, "optB86b-vdW": 2.5}, "r²SCAN binding energy of a pair 5.84 Å apart, partly with the quicker settings, eV": -0.08, "the path's highest hop that moves the guest": {"in which": "an atom of Sc moves 1.75 Å and the guest moves 1.23 Å", "its top over the lowest pair, eV": {"r²SCAN": 2.71, "PBEsol": 2.57, "RPBE": 2.37, "optB86b-vdW": 2.58}}, "directions": "That barrier is for travel in all three dimensions.", "agreement": "r²SCAN, PBEsol, RPBE and optB86b-vdW put the migration barrier from 2.54 to 2.90 eV, a spread of 12% of r²SCAN's value."}, "rates": {"about": "Each is log₁₀ of a rate in s⁻¹, as ν exp(−E/kT) with that functional's energy. ν is 6.7 THz, the frequency in a sine-shaped well of the limiting hop's r²SCAN height, length and mass. That leaves out the entropy and the number of equivalent hops, which can add two or more decades, and an error of 0.1 eV is 0.75 decades at 400 °C.", "one pair's passages over the highest saddle": {"100 °C": {"r²SCAN": -26.4, "PBEsol": -24.2, "RPBE": -21.4, "optB86b-vdW": -22.6}, "400 °C": {"r²SCAN": -8.9, "PBEsol": -7.7, "RPBE": -6.2, "optB86b-vdW": -6.8}, "800 °C": {"r²SCAN": -0.8, "PBEsol": -0.1, "RPBE": 0.9, "optB86b-vdW": 0.5}}}, "the lowest form, in r²SCAN": {"form": "The guest is on a site of Al, 0.09 Å from its centre. Empty site: Al (3.5 Å from the guest).", "guest's nearest atoms' distances, Å": {"Sc": [2.8, 2.8, 2.8, 2.8, 2.86, 2.86, 2.86, 2.86], "Al": [3.24, 3.34, 3.34, 3.34, 3.34]}, "guest's Bader charge, e": -2.45, "guest's Bader volume, Å³": 31.0, "guest's moment, μB": 0.0, "relaxation volume, Å³": -10.0, "atoms around the guest (x y z from it, Å)": "Sc -1.65 1.55 1.65; Sc 1.65 1.55 1.65; Sc -1.65 1.55 -1.65; Sc 1.65 1.56 -1.65; Sc 1.56 -1.81 -1.56; Sc -1.56 -1.81 -1.56; Sc 1.56 -1.82 1.56; Sc -1.56 -1.81 1.56; Al 0.00 3.24 0.00; Al 3.33 -0.12 0.00; Al 0.00 -0.12 3.34; Al 0.00 -0.12 -3.34; Al -3.34 -0.12 0.00"}, "the highest saddle, in r²SCAN": {"on a hop in which": "an atom of Al moves 3.39 Å", "that atom's nearest atoms' distances, Å": {"Sc": [2.63, 2.64, 2.66, 2.66]}, "guest's nearest atoms' distances, Å": {"Sc": [2.78, 2.78, 2.82, 2.82, 2.86, 2.86, 2.89, 2.89], "Al": [3.17, 3.3, 3.35, 3.41, 3.41]}, "guest's Bader charge, e": -2.38, "guest's Bader volume, Å³": 30.2, "guest's moment, μB": 0.0, "relaxation volume, Å³": 2.4, "atoms around the guest (x y z from it, Å)": "Sc -1.68 1.61 -1.52; Sc -1.68 -1.62 -1.52; Sc 1.64 1.70 -1.53; Sc 1.64 -1.70 -1.53; Sc -1.47 -1.56 1.89; Sc -1.48 1.56 1.89; Sc 1.65 -1.72 1.63; Sc 1.65 1.73 1.63; Al 0.03 0.00 -3.17; Al -3.29 0.00 0.26; Al 3.34 0.00 0.07; Al -0.10 3.40 0.10; Al -0.10 -3.41 0.10"}, "path": {"about": "Energies here are r²SCAN's with the quicker settings, over form A, which is the lowest with the final ones. These hops can be repeated without end, and each round advances the guest by 1.95 Å along [1 1 1] on average.", "forms": {"A": {"energy, eV": 0.0, "form": "The guest is on a site of Al, 0.09 Å from its centre. Empty site: Al (3.5 Å from the guest)."}, "B": {"energy, eV": 0.18, "form": "The guest is on a site of Al, 0.03 Å from its centre. Empty site: Al (4.8 Å from the guest)."}, "C": {"energy, eV": 0.81, "form": "The guest is on a site of Al, 0.05 Å from its centre. Empty or shared sites: Sc (3.0 Å from the guest), Al (3.4 Å from the guest). An atom of Sc lies off the sites, 2.85 Å from the guest."}, "D": {"energy, eV": 2.27, "form": "The guest is on a site of Sc, 0.32 Å from its centre. Empty or shared site: Al (2.6 Å from the guest). An atom of Sc (2.6 Å from the guest) stands on a site of Al."}, "E": {"energy, eV": 2.45, "form": "The guest lies off the sites, 0.97 Å from the nearest. Empty or shared sites: Sc (1.0 Å from the guest), Al (3.7 Å from the guest), Al (3.8 Å from the guest). An atom of Sc lies off the sites, 2.52 Å from the guest."}}, "hops": [{"from": "A", "to": "B", "in which": "an atom of Al moves 3.39 Å", "top, eV": 2.86}, {"from": "B", "to": "A", "in which": "an atom of Al moves 3.39 Å", "top, eV": 2.86}, {"from": "A", "to": "C", "in which": "an atom of Sc moves 1.87 Å", "top, eV": 0.84}, {"from": "C", "to": "D", "in which": "the guest moves 2.65 Å", "top, eV": 2.44}, {"from": "D", "to": "E", "in which": "an atom of Sc moves 1.75 Å and the guest moves 1.23 Å", "top, eV": 2.6}, {"from": "E", "to": "D", "in which": "an atom of Sc moves 1.75 Å and the guest moves 1.23 Å", "top, eV": 2.6}, {"from": "D", "to": "C", "in which": "the guest moves 2.65 Å", "top, eV": 2.44}, {"from": "C", "to": "A", "in which": "an atom of Sc moves 1.87 Å", "top, eV": 0.84}]}, "notes_on_the_results": {"doubts": ["With the highest saddle the whole cell distorts (its far half by 0.10 Å), so that energy may depend much on the cell's size.", "A host atom's hop limits the path, and atoms can take wrong sites well under its top. Cycles with two host atoms on wrong sites weren't tried, so the barrier is an upper bound."]}, "run_times": ["r²SCAN relaxation of the perfect supercell, in our DFT code (108 atoms): 83 s on 16 vCPUs (AMD EPYC).", "r²SCAN single points at the full cutoff, on the fine mesh with a search for lower electronic states, and on the coarse mesh, in our DFT code, 6 runs (107 to 108 atoms): 31 to 45 s each on one H100.", "single points in PBEsol, RPBE, optB86b-vdW, in our DFT code, 4 runs (107 to 108 atoms): 9 to 25 s each on one H100.", "relaxations of a reference crystal or molecule in each functional, in our DFT code, 8 runs (1 to 2 atoms): 5 to 20 s each on 8 vCPUs (AMD EPYC).", "a search for forms and paths with the learned potential PET-OMat-S 1.0, which only proposes structures (107 atoms): 485 s on 8 vCPUs (AMD EPYC).", "a stretch of the search for the lowest path, which is many r²SCAN relaxations and elastic bands, in our DFT code (107 atoms): 109 s on one H100.", "a search for single sites' forms with the learned potential PET-OMat-S 1.0, which only proposes structures, 2 runs (107 to 108 atoms): 52 to 127 s each on 4 vCPUs (AMD EPYC, Intel Xeon).", "r²SCAN relaxations of one site, in our DFT code, 2 runs (107 to 108 atoms): 117 to 198 s each on 8 vCPUs (AMD EPYC)."]}